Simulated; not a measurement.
{"formula": "Na3MnNp2N6", "space_group": "C2/m", "property": "electric field gradients and quadrupole couplings", "method": {"name": "r²SCAN", "program": "dft", "known_error": "In our tests on 74 crystals, none a known magnet or with a U, 83 quadrupole couplings lay typically 10% from the measured ones, but small ones can be far off, and in four salts with nearly degenerate d orbitals Fe's Mössbauer splittings were mostly 1.6 to 3 times too large."}, "notes": ["The gradients are for atoms at rest. Vzz is the tensor's principal value of largest size. A coupling is the size of eQVzz/h, for the isotope's tabulated quadrupole moment Q (Stone, IAEA, INDC(NDS)-0833, 2021). A site's number counts its element's sites in the structure's order.", "Spin–orbit coupling is left out, which can move the gradients at and beside Np. In our tests it moved some heavy elements' by next to nothing, and Bi's in Bi₂Se₃ by over half.", "The gradients are those of the magnetic state, whose order, uneven filling of the orbitals or slight distortion can give a site a gradient or an asymmetry that the structure's symmetry forbids. Where it makes a site's atoms differ, the largest is given. An NQR line leaves out the hyperfine field of that order, which would split it.", "The remaining notes are on the crystal's structure and ground state.", "One of its competing phases is an azide, and r²SCAN makes azides too stable beside N₂. So an azide can seem stable though the real one would release energy by giving off N₂.", "A partly filled 5f shell has several states in r²SCAN, and a calculation can end in one that is up to 0.1 eV per atom above the lowest, with another gap and another ranking of the magnetic orders.", "The ground state's moments on neptunium are the spins alone, without the orbital moments that spin–orbit coupling brings. The real moments on neptunium, and their order, may be quite different, or they may vanish.", "r²SCAN puts the filled 5f levels of neptunium too high and the empty ones too low, so the real gap may be much wider than r²SCAN's.", "r²SCAN can choose the wrong magnetic order, or give one to a crystal that really has none."], "caution": "Some of these results are doubtful; see the notes after them.", "structure": {"cell": {"a": 5.514, "b": 10.4, "c": 5.786, "beta": 105.08}, "sites": [["Na", "2a", 0, 0, 0], ["Na", "4g", 0, 0.3434, 0], ["Mn", "2d", 0, 0.5, 0.5], ["Np", "4h", 0, 0.1636, 0.5], ["N", "4i", 0.239, 0, 0.6832], ["N", "8j", 0.2453, 0.1683, 0.3052]], "relaxed_in": "r²SCAN", "starting_structure": "a calculated one from the Alexandria database"}, "values": {"sites": {"Na1": {"Vzz_1e21_V_per_m2": -0.94, "asymmetry": 0.31, "Vzz_axis": "along c", "isotope": "23Na", "quadrupole_coupling_size_MHz": 2.35, "highest_NQR_line_MHz": 1.2}, "Na2": {"Vzz_1e21_V_per_m2": -0.85, "asymmetry": 0.01, "Vzz_axis": "at 37° to its shortest bond (to N)", "isotope": "23Na", "quadrupole_coupling_size_MHz": 2.14, "highest_NQR_line_MHz": 1.07}, "Mn": {"Vzz_1e21_V_per_m2": -5.23, "asymmetry": 0.17, "isotope": "55Mn", "quadrupole_coupling_size_MHz": 41.8, "highest_NQR_line_MHz": 12.5}, "Np": {"Vzz_1e21_V_per_m2": null}, "N1": {"Vzz_1e21_V_per_m2": -1.4, "asymmetry": 0.8, "isotope": "14N", "quadrupole_coupling_size_MHz": 0.691, "highest_NQR_line_MHz": 0.657}, "N2": {"Vzz_1e21_V_per_m2": 1.48, "asymmetry": 0.28, "isotope": "14N", "quadrupole_coupling_size_MHz": 0.734, "highest_NQR_line_MHz": 0.601}}}, "ground_state": {"method": "r²SCAN", "program": "dft", "energy_above_hull_meV_per_atom": 27, "magnetic_order": "antiferromagnetic"}, "notes_on_the_results": {"notes": ["In 10²¹ V/m², Vzz comes out as +68.7 (asymmetry 0.57) at Np. That isn't given as a value, since the f shell may be partly filled, and this calculation can't be relied on for which of its orbitals are filled.", "Where the asymmetry is near 1, Vzz's sign and axis say little."]}, "run_times": {"this_property": ["r²SCAN single point with electric field gradients (24 atoms, 144 k-points, spin-polarised): 66 s on 16 vCPUs (Intel Xeon)."]}}